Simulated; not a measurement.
{"formula": "Pt5Cu7", "space_group": "C222", "property": "electric field gradients and quadrupole couplings", "method": {"name": "r²SCAN", "program": "dft", "known_error": "These runs use's own PAW data, which differ from the ground state's."}, "notes": ["The gradients are for atoms at rest. Vzz is the tensor's principal value of largest size. A coupling is the size of eQVzz/h, for the isotope's tabulated quadrupole moment Q (Stone, IAEA, INDC(NDS)-0833, 2021). A site's number counts its element's sites in the structure's order.", "Spin–orbit coupling is left out, which can move the gradients at and beside Pt. In our tests it moved some heavy elements' by next to nothing, and Bi's in Bi₂Se₃ by over half."], "caution": "Some of these results are doubtful; see the notes after them.", "values": {"sites": {"Pt1": {"Vzz_1e21_V_per_m2": -3.56, "asymmetry": 0.52, "Vzz_axis": "along c (towards a neighbouring Pt)"}, "Pt2": {"Vzz_1e21_V_per_m2": -6.47, "asymmetry": 0.29, "Vzz_axis": "along c (towards a neighbouring Pt)"}, "Pt3": {"Vzz_1e21_V_per_m2": -4.48, "asymmetry": 0.54, "Vzz_axis": "at 64° to its shortest bond (to Cu)"}, "Cu1": {"Vzz_1e21_V_per_m2": 1.52, "asymmetry": 0.19, "isotope": "63Cu", "quadrupole_coupling_size_MHz": 8.1, "highest_NQR_line_MHz": 4.08}, "Cu2": {"Vzz_1e21_V_per_m2": -2.35, "asymmetry": 0.2, "isotope": "63Cu", "quadrupole_coupling_size_MHz": 12.5, "highest_NQR_line_MHz": 6.3}, "Cu3": {"Vzz_1e21_V_per_m2": -2.07, "asymmetry": 0.66, "isotope": "63Cu", "quadrupole_coupling_size_MHz": 11.0, "highest_NQR_line_MHz": 5.9}, "Cu4": {"Vzz_1e21_V_per_m2": 1.97, "asymmetry": 0.77, "isotope": "63Cu", "quadrupole_coupling_size_MHz": 10.5, "highest_NQR_line_MHz": 5.73}}}, "structure": {"cell": {"a": 5.27, "b": 7.522, "c": 8.055}, "sites": [["Pt", "2a", 0, 0, 0], ["Pt", "4i", 0, 0, 0.3358], ["Pt", "4k", 0.25, 0.25, 0.8297], ["Cu", "2b", 0, 0.5, 0], ["Cu", "4j", 0, 0.5, 0.3389], ["Cu", "4k", 0.25, 0.25, 0.1682], ["Cu", "4k", 0.25, 0.25, 0.4982]], "relaxed_in": "r²SCAN", "starting_structure": "a calculated one from the Alexandria database"}, "ground_state": {"method": "r²SCAN", "program": "dft", "energy_above_hull_meV_per_atom": 24, "magnetic_order": "none"}, "notes_on_the_results": {"notes": ["At Pt3, a coarser mesh of k-points changes the gradient by 7%.", "By Löwdin's projections in the DFT code, Pt1's d orbitals hold 9.06 electrons, and dxy + dx²−y² − (dxz + dyz)/2 − dz² is +0.07, with z along the axis of Vzz; Pt2's d orbitals hold 9.12 electrons, and dxy + dx²−y² − (dxz + dyz)/2 − dz² is +0.09, with z along the axis of Vzz; Pt3's d orbitals hold 9.13 electrons, and dxy + dx²−y² − (dxz + dyz)/2 − dz² is +0.15, with z along the axis of Vzz. These counts move charge from anions to cations, so they compare only between sites with like neighbours, and to about 0.03 electron. A positive imbalance makes Vzz more positive, but uneven p orbitals, which aren't counted, often outweigh it.", "The gradient at Pt1, Pt2 and Pt3 is what is left of large parts that cancel.", "At Cu1, Cu2, Cu3 and Cu4, a coarser mesh of k-points may change the gradient by up to a quarter, or by 0.04 × 10²¹ V/m² where it is small.", "We haven't compared a gradient at Pt1, Pt2 and Pt3 with measurement, so the known error doesn't cover it."]}, "run_times": {"this_property": ["r²SCAN single point with electric field gradients (12 atoms, 1,152 k-points): 2.1 min on 4 vCPUs (Intel Xeon).", "r²SCAN single point with electric field gradients on a coarser k-mesh as a check (12 atoms, 576 k-points): 2.2 min on 4 vCPUs (Intel Xeon).", "r²SCAN single point (12 atoms, 576 k-points): 35 s on 16 vCPUs (AMD EPYC).", "Together these used 26 vCPU-minutes."]}}